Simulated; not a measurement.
{"formula": "LaNiRuAs2", "space_group": "P4/nmm", "property": "electric field gradients and quadrupole couplings", "method": {"name": "r²SCAN", "program": "our DFT code", "known_error": "In our tests on 74 crystals, 83 quadrupole couplings of various elements lay typically 10% from the measured ones, and within 25% four times in five, though small ones can be far off."}, "notes": ["The gradients are for atoms at rest. Vzz is the tensor's principal value of largest size. A coupling is the size of eQVzz/h, for the isotope's tabulated quadrupole moment Q (Stone, IAEA, INDC(NDS)-0833, 2021). A site's number counts its element's sites in the structure's order.", "The gradient at Ni is less sure than the known error says. In our repeats of gradients over 0.3 × 10²¹ V/m² that passed our other checks, our DFT code's and VASP's sizes differed by over a quarter at 17 of 48 sites of Ni and 12 of 44 of Ir, against 4% of all others."], "caution": "Some of these results are doubtful; see the notes after them.", "values": {"sites": {"La": {"Vzz_1e21_V_per_m2": -4.86, "asymmetry": 0.0, "isotope": "139La", "quadrupole_coupling_size_MHz": 24.2, "highest_NQR_line_MHz": 5.19}, "Ni": {"Vzz_1e21_V_per_m2": -0.88, "asymmetry": 0.0, "isotope": "61Ni", "quadrupole_coupling_size_MHz": 3.43, "highest_NQR_line_MHz": 1.72}, "Ru": {"Vzz_1e21_V_per_m2": -0.48, "asymmetry": 0.0, "isotope": "101Ru", "quadrupole_coupling_size_MHz": 5.38, "highest_NQR_line_MHz": 1.61}, "As1": {"Vzz_1e21_V_per_m2": -11.7, "asymmetry": 0.0, "Vzz_axis": "along c", "isotope": "75As", "quadrupole_coupling_size_MHz": 87.7, "highest_NQR_line_MHz": 43.9}, "As2": {"Vzz_1e21_V_per_m2": -1.17, "asymmetry": 0.0, "Vzz_axis": "along c (towards a neighbouring Ni)", "isotope": "75As", "quadrupole_coupling_size_MHz": 8.8, "highest_NQR_line_MHz": 4.4}}}, "structure": {"origin_choice": 2, "cell": {"a": 4.283, "c": 9.594}, "sites": [["La", "2c", 0.25, 0.25, 0.2576], ["Ni", "2c", 0.25, 0.25, 0.6116], ["Ru", "2a", 0.75, 0.25, 0], ["As", "2b", 0.75, 0.25, 0.5], ["As", "2c", 0.25, 0.25, 0.8674]], "relaxed_in": "r²SCAN", "starting_structure": "a guess, made by putting other elements into another crystal's structure, and relaxing or resizing it with learned potentials"}, "ground_state": {"method": "r²SCAN", "program": "our DFT code", "energy_above_hull_meV_per_atom": 0, "magnetic_order": "none"}, "notes_on_the_results": {"notes": ["By Löwdin's projections, As1's p orbital along the axis of Vzz holds 1.34 electrons, and the two across it 1.16 each on average; As2's p orbital along the axis of Vzz holds 1.23 electrons, and the two across it 1.17 each on average. These counts move charge from anions to cations, so they compare only between sites with like neighbours, and to about 0.03 electron. In our tests an imbalance of under 0.2 electron followed the gradient poorly.", "At La, Ni and Ru, a coarser mesh of k-points may change the gradient by up to a quarter, or by 0.04 × 10²¹ V/m² where it is small."]}, "run_times": {"this_property": ["Our DFT code, r²SCAN single point with electric field gradients, 2 runs (10 atoms): 12 s (1,152 k-points) and 21 s (2,250 k-points) on 16 vCPUs (AMD EPYC).", "Our DFT code, r²SCAN single point (10 atoms, 486 k-points): 38 s on 4 vCPUs (AMD EPYC).", "Together these used 11 vCPU-minutes."]}}